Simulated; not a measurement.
{"pair": "F–Os", "atomic_numbers": [9, 76], "series": ["Short-range repulsion between F and another atom", "Short-range repulsion between Os and another atom"], "about": "The energy of two neutral atoms as they're pushed together, over that of the separate atoms in the same method. It sets how an ion scatters and slows in plasma etching, sputtering and implantation. Each value is that of the lowest electronic state found with the nuclei at rest. A real collision can be too fast to stay in that state, and can eject electrons, and in a solid the neighbours change the last few eV.", "method": "All-electron calculations in PySCF, spin-unrestricted, with scalar relativity (spin-free X2C), Gaussian nuclei, density fitting and no spin–orbit coupling. The basis is Dyall's uncontracted all-electron triple-zeta one, to which we added even-tempered diffuse functions, and d and f functions in its gaps. It has no counterpoise correction. Of the functionals, r²SCAN is the main one, and only ωB97M-V has a term for dispersion.", "search": "At each distance r²SCAN searched the spins and the numbers of filled σ, π, δ and φ orbitals, in the like double-zeta basis, with real orbitals and the symmetry C2v. It moved one electron at a time, tried the neighbouring distances' configurations and orbitals, and tried opposite spins on the two atoms. The other methods ranked up to twelve of its configurations within 2 eV of its lowest, in that basis. Its own lowest few and each of theirs were then run in the triple-zeta basis, where each method gives its lowest. They all start from r²SCAN's orbitals, so they can miss a state that it puts higher or lacks, as where Hartree–Fock would part the two spins further, or slide into another of the same symmetry. No solution's stability was tested, so one may be a saddle point, and too high. For each free atom, up to eight within 2 eV were run in every method. A d-block atom was also run from every high-spin filling of its s and d orbitals, and of their hybrids. Under about 100 eV, Hartree–Fock then made a like search of its own for the pair, and gives the lower of its two results. MP2 and CCSD(T) weren't run on that search's states.", "correlated_methods": "CCSD(T) is unrestricted MP2 in the triple-zeta basis, plus the difference between CCSD(T) and MP2 in the double-zeta one, without its highest empty orbitals. For the pair it's the lowest over the configurations that are lowest in r²SCAN, ωB97M-V or MP2. A run with an amplitude over 0.6 has broken down, and isn't counted, for the pair or for an atom. CCSD(T) also needs the same Hartree–Fock determinant in both bases. So under 100 eV it isn't given where a jump in the difference between their MP2 correlation energies suggests otherwise, as at about 0.2% of points. MP2 and CCSD(T) correlate the outer 35 of the 85 electrons, and are given only at distances where a gap still lies between those and the rest. In MP2 tests of four heavy pairs that freeze shallow shells, that raised the repulsion by up to 4% at 20 to 110 eV, and by up to 16% at a few eV.", "formulas": "ZBL, Kr–C and Molière aren't calculations of this pair. They're the general screened Coulomb formulas that simulators of sputtering and implantation use, with the last two on Firsov's screening length, as in SDTrimSP's manual (Mutzke et al., report IPP 2019-02).", "numerical_checks": "A sample of 89 pairs was searched again, about twice as widely. Atoms with open d shells are the hardest to search, and there is one such atom in 39 of those pairs, and two in 14. Of the sample's 1845 distances, the second search was over 0.05 eV lower at 5 (at worst by 0.08 eV, for Mg–La at 2.2 Å, or 4% of its energy of 2.11 eV), and the first at 4 (at worst by 0.12 eV, for Br–Zr at 2 Å, or 7.1% of its energy of -1.67 eV). At 24 test geometries of 12 pairs, a much finer grid, exact integrals on the same density, and dropping fewer nearly dependent functions each moved r²SCAN's repulsion by at most 0.004 eV, and at most 0.7%.", "lab_check": "This sort of pair hasn't been checked against measurements, which we have only for pairs of noble gases. Pairs of noble gases missed our check against 26 curves of 14 pairs, which were fitted to the scattering of fast beams between 1954 and 1974, and mostly come from one review (Leonas, Sov. Phys. Usp. 15, 266 (1973)). At the middles of those curves, from 0.4 to 78 eV, r²SCAN's closest approach is off by a mean 5.4% (the mark was 5%, the signed mean is +3.7% and the worst 13%), CCSD(T)'s by 5.4% and the ZBL formula's by 9.7%. In its changes between pairs, of a mean 0.61 Å, r²SCAN is off by 21% (the mark was a third), with the right sign in 219 of the 222 over 0.1 Å.", "doubts": ["All the methods lack spin–orbit coupling, which is strong in Os. In rough tests of six pairs with W, Pt, Pb or Bi (smeared r²SCAN without spin, in the double-zeta basis), it raised the repulsion by 8 to 48% at 2 to 5 eV, and moved it by up to 5% near 35 eV, and by at most 0.6% over 200 eV. So the last few eV are probably too low, and the free atom's spin needn't be the real one's."], "free_atoms_in_r²SCAN": {"F": {"spin": 1, "highest_filled_level_eV": -10.77}, "Os": {"spin": 4, "highest_filled_level_eV": -5.02}}, "energies_eV": [{"distance_Å": 0.2, "r²SCAN": 10635.0, "LDA": 10625.2, "PBE0": 10632.6, "ωB97M-V": 10634.4, "Hartree–Fock": 10630.6, "ZBL": 11826.8, "Kr–C": 11080.1, "Molière": 10829.9}, {"distance_Å": 0.25, "r²SCAN": 6546.1, "LDA": 6536.4, "PBE0": 6544.9, "ωB97M-V": 6547.2, "Hartree–Fock": 6546.8, "MP2": 6545.5, "CCSD(T)": 6546.2, "ZBL": 7254.1, "Kr–C": 6801.0, "Molière": 6834.0}, {"distance_Å": 0.3, "r²SCAN": 4217.5, "LDA": 4209.5, "PBE0": 4216.9, "ωB97M-V": 4218.9, "Hartree–Fock": 4219.8, "MP2": 4216.0, "CCSD(T)": 4217.6, "ZBL": 4712.3, "Kr–C": 4419.9, "Molière": 4608.1}, {"distance_Å": 0.35, "r²SCAN": 2803.4, "LDA": 2796.8, "PBE0": 2802.8, "ωB97M-V": 2804.3, "Hartree–Fock": 2804.4, "ZBL": 3194.5, "Kr–C": 2992.1, "Molière": 3251.1}, {"distance_Å": 0.4, "r²SCAN": 1936.0, "LDA": 1930.1, "PBE0": 1935.5, "ωB97M-V": 1936.9, "Hartree–Fock": 1937.2, "ZBL": 2239.0, "Kr–C": 2089.7, "Molière": 2367.6}, {"distance_Å": 0.45, "r²SCAN": 1378.9, "LDA": 1373.5, "PBE0": 1378.6, "ωB97M-V": 1379.9, "Hartree–Fock": 1380.7, "ZBL": 1612.0, "Kr–C": 1496.5, "Molière": 1763.9}, {"distance_Å": 0.5, "r²SCAN": 1001.2, "LDA": 996.1, "PBE0": 1000.9, "ωB97M-V": 1002.2, "Hartree–Fock": 1003.3, "ZBL": 1186.3, "Kr–C": 1094.3, "Molière": 1336.4}, {"distance_Å": 0.6, "r²SCAN": 539.9, "LDA": 535.8, "PBE0": 539.8, "ωB97M-V": 540.8, "Hartree–Fock": 541.8, "MP2": 537.9, "CCSD(T)": 539.1, "ZBL": 676.6, "Kr–C": 615.3, "Molière": 794.9}, {"distance_Å": 0.7, "r²SCAN": 297.5, "LDA": 293.9, "PBE0": 297.2, "ωB97M-V": 298.0, "Hartree–Fock": 299.6, "MP2": 295.8, "CCSD(T)": 296.7, "ZBL": 406.6, "Kr–C": 364.5, "Molière": 488.4}, {"distance_Å": 0.8, "r²SCAN": 169.0, "LDA": 165.7, "PBE0": 168.7, "ωB97M-V": 169.3, "Hartree–Fock": 171.2, "MP2": 167.6, "CCSD(T)": 168.4, "ZBL": 254.0, "Kr–C": 224.5, "Molière": 306.8}, {"distance_Å": 0.9, "r²SCAN": 98.43, "LDA": 95.33, "PBE0": 98.2, "ωB97M-V": 98.66, "Hartree–Fock": 101.1, "MP2": 97.35, "CCSD(T)": 98.14, "ZBL": 163.5, "Kr–C": 142.3, "Molière": 195.9}, {"distance_Å": 1.0, "r²SCAN": 57.52, "LDA": 54.53, "PBE0": 57.39, "ωB97M-V": 57.8, "Hartree–Fock": 60.99, "MP2": 56.73, "CCSD(T)": 57.58, "ZBL": 107.8, "Kr–C": 92.29, "Molière": 126.7}, {"distance_Å": 1.1, "r²SCAN": 32.57, "LDA": 29.78, "PBE0": 32.56, "ωB97M-V": 32.93, "Hartree–Fock": 36.58, "MP2": 31.96, "CCSD(T)": 32.83, "ZBL": 72.61, "Kr–C": 60.86, "Molière": 82.78}, {"distance_Å": 1.2, "r²SCAN": 17.17, "LDA": 14.6, "PBE0": 17.24, "ωB97M-V": 17.56, "Hartree–Fock": 21.28, "MP2": 16.74, "CCSD(T)": 17.5, "ZBL": 49.81, "Kr–C": 40.66, "Molière": 54.53}, {"distance_Å": 1.3, "r²SCAN": 7.86, "LDA": 5.504, "PBE0": 7.983, "ωB97M-V": 8.24, "Hartree–Fock": 11.48, "MP2": 7.583, "CCSD(T)": 8.198, "ZBL": 34.73, "Kr–C": 27.44, "Molière": 36.18}, {"distance_Å": 1.4, "r²SCAN": 1.895, "LDA": 0.259, "PBE0": 2.206, "ωB97M-V": 2.463, "Hartree–Fock": 5.171, "MP2": 2.019, "CCSD(T)": 2.509, "ZBL": 24.59, "Kr–C": 18.68, "Molière": 24.14}, {"distance_Å": 1.5, "r²SCAN": -1.613, "LDA": -3.085, "PBE0": -1.277, "ωB97M-V": -1.073, "Hartree–Fock": 1.525, "MP2": -1.415, "CCSD(T)": -1.015, "ZBL": 17.65, "Kr–C": 12.79, "Molière": 16.19}, {"distance_Å": 1.6, "r²SCAN": -3.456, "LDA": -4.788, "PBE0": -3.101, "ωB97M-V": -2.946, "Hartree–Fock": -0.437, "MP2": -3.19, "CCSD(T)": -2.874, "ZBL": 12.84, "Kr–C": 8.812, "Molière": 10.91}], "closest_approach": {"about": "The turning point of a head-on collision with that energy in the centre-of-mass frame, by interpolating each method's energies.", "values": [{"energy_eV": 1, "distance_Å": {"r²SCAN": 1.421, "LDA": 1.383, "PBE0": 1.429, "ωB97M-V": 1.435, "Hartree–Fock": 1.519, "MP2": 1.424, "CCSD(T)": 1.436, "ZBL": 2.541, "Kr–C": 2.205, "Molière": 2.224}, "formulas'_errors_in_%_of_r²SCAN's_distance": {"ZBL": 78.9, "Kr–C": 55.2, "Molière": 56.5}, "of_the_methods_but_Hartree–Fock": {"spread_in_%_of_r²SCAN's_distance": 3.8, "against_ZBL": "all stop the atoms closer together"}}, {"energy_eV": 3, "distance_Å": {"r²SCAN": 1.377, "LDA": 1.342, "PBE0": 1.383, "ωB97M-V": 1.388, "Hartree–Fock": 1.453, "MP2": 1.378, "CCSD(T)": 1.389, "ZBL": 2.106, "Kr–C": 1.896, "Molière": 1.934}, "formulas'_errors_in_%_of_r²SCAN's_distance": {"ZBL": 53.0, "Kr–C": 37.6, "Molière": 40.4}, "of_the_methods_but_Hartree–Fock": {"spread_in_%_of_r²SCAN's_distance": 3.5, "against_ZBL": "all stop the atoms closer together"}}, {"energy_eV": 10, "distance_Å": {"r²SCAN": 1.273, "LDA": 1.244, "PBE0": 1.274, "ωB97M-V": 1.277, "Hartree–Fock": 1.32, "MP2": 1.268, "CCSD(T)": 1.276, "ZBL": 1.681, "Kr–C": 1.566, "Molière": 1.622}, "formulas'_errors_in_%_of_r²SCAN's_distance": {"ZBL": 32.1, "Kr–C": 23.0, "Molière": 27.5}, "of_the_methods_but_Hartree–Fock": {"spread_in_%_of_r²SCAN's_distance": 2.6, "against_ZBL": "all stop the atoms closer together"}}, {"energy_eV": 30, "distance_Å": {"r²SCAN": 1.114, "LDA": 1.099, "PBE0": 1.114, "ωB97M-V": 1.116, "Hartree–Fock": 1.138, "MP2": 1.11, "CCSD(T)": 1.115, "ZBL": 1.342, "Kr–C": 1.277, "Molière": 1.346}, "formulas'_errors_in_%_of_r²SCAN's_distance": {"ZBL": 20.5, "Kr–C": 14.7, "Molière": 20.9}, "of_the_methods_but_Hartree–Fock": {"spread_in_%_of_r²SCAN's_distance": 1.5, "against_ZBL": "all stop the atoms closer together"}}, {"energy_eV": 100, "distance_Å": {"r²SCAN": 0.897, "LDA": 0.891, "PBE0": 0.897, "ωB97M-V": 0.897, "Hartree–Fock": 0.902, "MP2": 0.895, "CCSD(T)": 0.896, "ZBL": 1.019, "Kr–C": 0.981, "Molière": 1.055}, "formulas'_errors_in_%_of_r²SCAN's_distance": {"ZBL": 13.6, "Kr–C": 9.4, "Molière": 17.6}, "of_the_methods_but_Hartree–Fock": {"spread_in_%_of_r²SCAN's_distance": 0.7, "against_ZBL": "all stop the atoms closer together"}}, {"energy_eV": 300, "distance_Å": {"r²SCAN": 0.699, "LDA": 0.696, "PBE0": 0.698, "ωB97M-V": 0.699, "Hartree–Fock": 0.7, "MP2": 0.698, "CCSD(T)": 0.698, "ZBL": 0.764, "Kr–C": 0.739, "Molière": 0.805}, "formulas'_errors_in_%_of_r²SCAN's_distance": {"ZBL": 9.3, "Kr–C": 5.8, "Molière": 15.2}, "of_the_methods_but_Hartree–Fock": {"spread_in_%_of_r²SCAN's_distance": 0.3, "against_ZBL": "all stop the atoms closer together"}}, {"energy_eV": 1000, "distance_Å": {"r²SCAN": 0.5, "LDA": 0.4994, "PBE0": 0.5, "ωB97M-V": 0.5, "Hartree–Fock": 0.501, "ZBL": 0.529, "Kr–C": 0.515, "Molière": 0.555}, "formulas'_errors_in_%_of_r²SCAN's_distance": {"ZBL": 5.8, "Kr–C": 3.0, "Molière": 10.9}, "of_the_methods_but_Hartree–Fock": {"spread_in_%_of_r²SCAN's_distance": 0.2, "against_ZBL": "all stop the atoms closer together"}}, {"energy_eV": 3000, "distance_Å": {"r²SCAN": 0.3414, "LDA": 0.3411, "PBE0": 0.3413, "ωB97M-V": 0.3414, "Hartree–Fock": 0.3414, "ZBL": 0.3585, "Kr–C": 0.3496, "Molière": 0.3623}, "formulas'_errors_in_%_of_r²SCAN's_distance": {"ZBL": 5.0, "Kr–C": 2.4, "Molière": 6.1}, "of_the_methods_but_Hartree–Fock": {"spread_in_%_of_r²SCAN's_distance": 0.1, "against_ZBL": "all stop the atoms closer together"}}]}, "momentum_transfer_cross_section": {"about": "The classical scattering integral of 1 − cos θ over the impact area, at that energy in the centre-of-mass frame, by our own quadrature. A calculated curve counts only where it's positive, so the pair's attraction is left out. The nuclear stopping is the energy that the moving atom loses to one at rest, integrated over the impact area, and so is that area times half its loss in a head-on collision. It's for the elements' mean masses, and leaves out electronic stopping.", "values": [{"energy_eV": 100, "area_Å²": {"r²SCAN": 2.95, "LDA": 2.9, "PBE0": 2.94, "ωB97M-V": 2.95, "Hartree–Fock": 3.0, "MP2": 2.93, "CCSD(T)": 2.95, "ZBL": 3.86, "Kr–C": 3.57, "Molière": 4.07}, "formulas'_errors_in_%_of_r²SCAN's_area": {"ZBL": 31.0, "Kr–C": 21.1, "Molière": 38.2}, "nuclear_stopping": {"F on Os": {"energy_in_the_laboratory_eV": 110, "eV_Å²": {"r²SCAN": 53.5, "ZBL": 70.2}}, "Os on F": {"energy_in_the_laboratory_eV": 1101, "eV_Å²": {"r²SCAN": 536.0, "ZBL": 703.0}}}}, {"energy_eV": 300, "area_Å²": {"r²SCAN": 1.84, "LDA": 1.83, "PBE0": 1.84, "ωB97M-V": 1.84, "Hartree–Fock": 1.84, "MP2": 1.83, "CCSD(T)": 1.84, "ZBL": 2.24, "Kr–C": 2.1, "Molière": 2.47}, "formulas'_errors_in_%_of_r²SCAN's_area": {"ZBL": 21.9, "Kr–C": 14.0, "Molière": 34.3}, "nuclear_stopping": {"F on Os": {"energy_in_the_laboratory_eV": 330, "eV_Å²": {"r²SCAN": 100.0, "ZBL": 122.0}}, "Os on F": {"energy_in_the_laboratory_eV": 3304, "eV_Å²": {"r²SCAN": 1000.0, "ZBL": 1220.0}}}}, {"energy_eV": 1000, "area_Å²": {"r²SCAN": 0.989, "LDA": 0.986, "PBE0": 0.989, "ωB97M-V": 0.99, "Hartree–Fock": 0.989, "ZBL": 1.13, "Kr–C": 1.06, "Molière": 1.25}, "formulas'_errors_in_%_of_r²SCAN's_area": {"ZBL": 13.7, "Kr–C": 7.3, "Molière": 26.7}, "nuclear_stopping": {"F on Os": {"energy_in_the_laboratory_eV": 1100, "eV_Å²": {"r²SCAN": 180.0, "ZBL": 204.0}}, "Os on F": {"energy_in_the_laboratory_eV": 11013, "eV_Å²": {"r²SCAN": 1800.0, "ZBL": 2050.0}}}}, {"energy_eV": 3000, "area_Å²": {"r²SCAN": 0.49, "LDA": 0.489, "PBE0": 0.49, "ωB97M-V": 0.49, "Hartree–Fock": 0.49, "ZBL": 0.543, "Kr–C": 0.516, "Molière": 0.579}, "formulas'_errors_in_%_of_r²SCAN's_area": {"ZBL": 10.7, "Kr–C": 5.2, "Molière": 18.0}, "nuclear_stopping": {"F on Os": {"energy_in_the_laboratory_eV": 3300, "eV_Å²": {"r²SCAN": 267.0, "ZBL": 296.0}}, "Os on F": {"energy_in_the_laboratory_eV": 33039, "eV_Å²": {"r²SCAN": 2670.0, "ZBL": 2960.0}}}}]}, "electronic_states": {"about": "In r²SCAN. The screening is the energy as a share of the bare nuclei's repulsion. The spin is the excess of electrons with one spin over those with the other, or 2S. Where S² is well over S(S + 1), the determinant mixes several spin states, and its spin needn't be the true ground state's. Other methods' spins are given where their lowest configuration's differs. A dipole is positive if the second atom's end is. The next configuration's energy is over the lowest's, and is given only where one that was run lies within 1 eV. It has to differ in its numbers of σ, π, δ or φ electrons, or of doubly filled orbitals.", "values": [{"distance_Å": 0.2, "screening": 0.216, "electrons": "30 σ, 35 π, 16 δ, 4 φ", "spin": 1, "S²": 0.76, "highest_filled_level_eV": -4.83, "dipole_D": 0.34, "starts_tried": 7}, {"distance_Å": 0.25, "screening": 0.166, "electrons": "30 σ, 35 π, 16 δ, 4 φ", "spin": 1, "S²": 0.76, "highest_filled_level_eV": -4.87, "dipole_D": -0.17, "starts_tried": 8}, {"distance_Å": 0.3, "screening": 0.128, "electrons": "31 σ, 34 π, 16 δ, 4 φ", "spin": 3, "S²": 3.75, "highest_filled_level_eV": -4.76, "dipole_D": 1.0, "next_configuration_eV": 0.46, "starts_tried": 11}, {"distance_Å": 0.35, "screening": 0.0996, "electrons": "31 σ, 34 π, 16 δ, 4 φ", "spin": 3, "S²": 3.75, "highest_filled_level_eV": -5.29, "dipole_D": 0.85, "starts_tried": 11}, {"distance_Å": 0.4, "screening": 0.0786, "electrons": "31 σ, 34 π, 16 δ, 4 φ", "spin": 3, "S²": 3.75, "highest_filled_level_eV": -5.31, "dipole_D": 0.55, "starts_tried": 11}, {"distance_Å": 0.45, "screening": 0.063, "electrons": "31 σ, 34 π, 16 δ, 4 φ", "spin": 3, "S²": 3.76, "highest_filled_level_eV": -5.18, "dipole_D": -0.1, "starts_tried": 11}, {"distance_Å": 0.5, "screening": 0.0508, "electrons": "31 σ, 34 π, 16 δ, 4 φ", "spin": 3, "S²": 3.76, "highest_filled_level_eV": -4.9, "dipole_D": -1.02, "starts_tried": 12}, {"distance_Å": 0.6, "screening": 0.0329, "electrons": "31 σ, 34 π, 16 δ, 4 φ", "spin": 3, "S²": 3.76, "highest_filled_level_eV": -4.37, "dipole_D": -1.11, "spin_in_other_methods": {"LDA": 1, "ωB97M-V": 1, "CCSD(T)": 1}, "next_configuration_eV": 0.24, "starts_tried": 13}, {"distance_Å": 0.7, "screening": 0.0211, "electrons": "32 σ, 33 π, 16 δ, 4 φ", "spin": 1, "S²": 0.77, "highest_filled_level_eV": -3.88, "dipole_D": -3.29, "next_configuration_eV": 0.88, "starts_tried": 11}, {"distance_Å": 0.8, "screening": 0.0137, "electrons": "32 σ, 33 π, 16 δ, 4 φ", "spin": 1, "S²": 0.76, "highest_filled_level_eV": -3.45, "dipole_D": -3.08, "starts_tried": 11}, {"distance_Å": 0.9, "screening": 0.00899, "electrons": "32 σ, 33 π, 16 δ, 4 φ", "spin": 1, "S²": 0.76, "highest_filled_level_eV": -3.16, "dipole_D": -3.1, "starts_tried": 10}, {"distance_Å": 1.0, "screening": 0.00584, "electrons": "32 σ, 33 π, 16 δ, 4 φ", "spin": 1, "S²": 0.76, "highest_filled_level_eV": -3.01, "dipole_D": -3.31, "starts_tried": 10}, {"distance_Å": 1.1, "screening": 0.00364, "electrons": "32 σ, 33 π, 16 δ, 4 φ", "spin": 1, "S²": 0.76, "highest_filled_level_eV": -3.21, "dipole_D": -2.95, "starts_tried": 14}, {"distance_Å": 1.2, "screening": 0.00209, "electrons": "32 σ, 33 π, 16 δ, 4 φ", "spin": 1, "S²": 0.77, "highest_filled_level_eV": -3.83, "dipole_D": -2.13, "starts_tried": 14}, {"distance_Å": 1.3, "screening": 0.00104, "electrons": "32 σ, 33 π, 16 δ, 4 φ", "spin": 1, "S²": 0.77, "highest_filled_level_eV": -4.58, "dipole_D": -1.31, "spin_in_other_methods": {"Hartree–Fock": 3}, "next_configuration_eV": 0.19, "starts_tried": 17}, {"distance_Å": 1.4, "screening": 0.000269, "electrons": "32 σ, 34 π, 15 δ, 4 φ", "spin": 3, "S²": 3.77, "highest_filled_level_eV": -5.24, "dipole_D": -0.57, "next_configuration_eV": 0.56, "starts_tried": 21}, {"distance_Å": 1.5, "screening": -0.000246, "electrons": "32 σ, 34 π, 15 δ, 4 φ", "spin": 3, "S²": 3.77, "highest_filled_level_eV": -5.31, "dipole_D": 0.2, "starts_tried": 20}, {"distance_Å": 1.6, "screening": -0.000561, "electrons": "32 σ, 34 π, 15 δ, 4 φ", "spin": 3, "S²": 3.77, "highest_filled_level_eV": -5.38, "dipole_D": 0.91, "starts_tried": 21}]}, "convergence_with_the_basis": [{"distance_Å": 0.35, "r²SCAN_eV": {"double_zeta": 2827.1, "triple_zeta": 2803.4, "quadruple_zeta": 2800.8}, "triple_over_quadruple_in_%": 0.1}, {"distance_Å": 0.7, "r²SCAN_eV": {"double_zeta": 304.2, "triple_zeta": 297.5, "quadruple_zeta": 296.6}, "triple_over_quadruple_in_%": 0.3}, {"distance_Å": 1.1, "r²SCAN_eV": {"double_zeta": 33.34, "triple_zeta": 32.57, "quadruple_zeta": 32.37}, "triple_over_quadruple_in_%": 0.6}, {"distance_Å": 1.4, "r²SCAN_eV": {"double_zeta": 2.091, "triple_zeta": 1.895, "quadruple_zeta": 1.853}, "triple_over_quadruple_in_%": 2.3}], "against_VASP": {"about": "How close VASP's PAW files can come. These are other runs than those above: r²SCAN without spin and with Fermi smearing of 0.3 eV, for the pair and its atoms, so that both codes treat spin and occupations alike. The values are free energies. VASP had its PBE-made files, a cubic box of 11 Å and the stated cutoff. Its error is against PySCF with all electrons, and includes those of its frozen cores, its overlapping spheres, its cutoff and its box, and that of PySCF's basis. The box's reached 3.5% in tests with Cs, at 3 eV. VASP's error is given as a percentage only where the all-electron repulsion is over 3 eV. A null is a run that didn't converge or finish, as VASP's may not where its spheres overlap far.", "values": [{"distance_Å": 0.8, "all_electrons_eV": 166.4, "VASP_eV": {"F and Os at 400 eV": 156.9, "F and Os_pv at 400 eV": 233.7, "F_h_GW and Os_sv_GW at 900 eV": 189.5}, "error_in_%": {"F and Os at 400 eV": -5.7, "F and Os_pv at 400 eV": 40.4, "F_h_GW and Os_sv_GW at 900 eV": 13.9}}, {"distance_Å": 0.9, "all_electrons_eV": 95.81, "VASP_eV": {"F and Os at 400 eV": 97.8, "F and Os_pv at 400 eV": 142.6, "F_h_GW and Os_sv_GW at 900 eV": 112.5}, "error_in_%": {"F and Os at 400 eV": 2.1, "F and Os_pv at 400 eV": 48.8, "F_h_GW and Os_sv_GW at 900 eV": 17.4}}, {"distance_Å": 1.0, "all_electrons_eV": 54.91, "VASP_eV": {"F and Os at 400 eV": 59.89, "F and Os_pv at 400 eV": 83.85, "F_h_GW and Os_sv_GW at 900 eV": 65.41}, "error_in_%": {"F and Os at 400 eV": 9.1, "F and Os_pv at 400 eV": 52.7, "F_h_GW and Os_sv_GW at 900 eV": 19.1}}, {"distance_Å": 1.1, "all_electrons_eV": 30.05, "VASP_eV": {"F and Os at 400 eV": 35.19, "F and Os_pv at 400 eV": 46.51, "F_h_GW and Os_sv_GW at 900 eV": 34.61}, "error_in_%": {"F and Os at 400 eV": 17.1, "F and Os_pv at 400 eV": 54.8, "F_h_GW and Os_sv_GW at 900 eV": 15.2}}, {"distance_Å": 1.2, "all_electrons_eV": 14.73, "VASP_eV": {"F and Os at 400 eV": 18.71, "F and Os_pv at 400 eV": 23.34, "F_h_GW and Os_sv_GW at 900 eV": 15.89}, "error_in_%": {"F and Os at 400 eV": 27.0, "F and Os_pv at 400 eV": 58.5, "F_h_GW and Os_sv_GW at 900 eV": 7.9}}, {"distance_Å": 1.3, "all_electrons_eV": 5.445, "VASP_eV": {"F and Os at 400 eV": 7.894, "F and Os_pv at 400 eV": 9.545, "F_h_GW and Os_sv_GW at 900 eV": 5.683}, "error_in_%": {"F and Os at 400 eV": 45.0, "F and Os_pv at 400 eV": 75.3, "F_h_GW and Os_sv_GW at 900 eV": 4.4}}, {"distance_Å": 1.4, "all_electrons_eV": -0.019, "VASP_eV": {"F and Os at 400 eV": 1.244, "F and Os_pv at 400 eV": 1.754, "F_h_GW and Os_sv_GW at 900 eV": 0.119}}, {"distance_Å": 1.5, "all_electrons_eV": -3.137, "VASP_eV": {"F and Os at 400 eV": -2.512, "F and Os_pv at 400 eV": -2.388, "F_h_GW and Os_sv_GW at 900 eV": -3.025}}, {"distance_Å": 1.6, "all_electrons_eV": -4.804, "VASP_eV": {"F and Os at 400 eV": -4.452, "F and Os_pv at 400 eV": -4.442, "F_h_GW and Os_sv_GW at 900 eV": -4.728}}, {"distance_Å": 1.8, "all_electrons_eV": -5.785, "VASP_eV": {"F and Os at 400 eV": -5.617, "F and Os_pv at 400 eV": -5.63, "F_h_GW and Os_sv_GW at 900 eV": -5.75}}, {"distance_Å": 2.0, "all_electrons_eV": -5.378, "VASP_eV": {"F and Os at 400 eV": -5.297, "F and Os_pv at 400 eV": -5.298, "F_h_GW and Os_sv_GW at 900 eV": -5.359}}]}, "run_times": ["a free atom's levels in PySCF, in r²SCAN and then Hartree–Fock, to choose its frozen core, 2 runs (1 atoms): 3 to 20 s each on 16 vCPUs (AMD EPYC).", "all-electron runs of a free atom in PySCF: a search of its configurations in r²SCAN, and then LDA, PBE0, ωB97M-V, Hartree–Fock, MP2 and CCSD(T), 2 runs (1 atoms): 6 to 362 s each on 16 vCPUs (AMD EPYC).", "all-electron runs of the pair at each distance in PySCF: a search of its configurations in r²SCAN, and then LDA, PBE0, ωB97M-V, Hartree–Fock, MP2 and CCSD(T) (2 atoms): 2,629 s on 32 vCPUs (AMD EPYC).", "a search of the pair's configurations, in all-electron Hartree–Fock in PySCF (2 atoms): 1,372 s on 16 vCPUs (AMD EPYC).", "all-electron runs of a free atom in PySCF, from each high-spin filling of its s and d orbitals: r²SCAN, LDA, PBE0, ωB97M-V, Hartree–Fock, MP2 and CCSD(T) (1 atoms): 756 s on 16 vCPUs (AMD EPYC).", "all-electron r²SCAN single points without spin in PySCF, of the pair and its atoms (2 atoms): 117 s on 16 vCPUs (AMD EPYC)."]}